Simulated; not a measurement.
{"formula": "Ga2SbAs", "space_group": "P-4m2", "property": "spin–orbit splittings at the band edges", "method": {"name": "r²SCAN with spin–orbit coupling", "program": "dft", "known_error": "In our tests on 11 semiconductors with no atom heavier than tellurium, r²SCAN's split-off energies were typically 5% under the measured ones (in Carrier and Wei, arXiv:cond-mat/0403409), while its gaps are usually too narrow, and its spin splittings have had only one test against measurement (Sakano et al., arXiv:1205.3005)."}, "notes": ["The bands, and so the gap, were made self-consistent with spin–orbit coupling, with no atom moved.", "The remaining notes are on the crystal's structure and ground state.", "The ground state's two gaps alone don't show whether spin–orbit coupling has inverted the bands.", "With spin–orbit coupling a gap in r²SCAN+rVV10 is usually too narrow, unless the bands are inverted, so it needn't be nearer the real one than the gap without."], "caution": "Some of these results are doubtful; see the notes after them.", "structure": {"cell": {"a": 4.157, "c": 5.88}, "sites": [["Ga", "2g", 0, 0.5, 0.2672], ["Sb", "1a", 0, 0, 0], ["As", "1c", 0.5, 0.5, 0.5]], "relaxed_in": "r²SCAN+rVV10", "starting_structure": "an ordered model of a disordered alloy, made by putting other elements into a structure from the Materials Project or the Crystallography Open Database and relaxing it with the learned potential PET-OMat"}, "values": {"r²SCAN_gap_without_the_coupling_eV": 0.32, "r²SCAN_gap_with_the_coupling_eV": 0.14, "valence_top_at": "Γ", "conduction_bottom_at": "Γ", "valence_spin_splitting_meV": 0, "valence_spin_splitting_coefficient_α_eV_Å": 0.08, "conduction_spin_splitting_meV": 0, "conduction_spin_splitting_coefficient_α_eV_Å": 0.07}, "measured": ["Measured on GaAs0.5Sb0.5 (alloy, F-43m): band gap 0.81 eV."], "ground_state": {"method": "r²SCAN+rVV10", "program": "dft", "energy_above_hull_meV_per_atom": 35, "magnetic_order": "none"}, "notes_on_the_results": {"notes": ["In so narrow a gap the coupling may have inverted the bands, which this calculation doesn't check.", "r²SCAN's gap with the coupling, 0.14 eV, is well under HSE06's with spin–orbit coupling, 0.46, which can make the spin splittings many times too large.", "Without the coupling, the valence edge at Γ has three levels within 105 meV. With it, the second pair of levels there lies 88 meV lower than the first, and the third 591 meV lower. The closest fit to one threefold level has a split-off energy of 540 meV. That doesn't count as a value, since the coupling may have carried them past the other edge.", "Without the coupling, the conduction edge isn't a threefold level that lies clear of the other bands, so it gets no split-off energy.", "Spins at the valence edge: the band's two branches lie within 1 meV of each other. Near Γ they part by 2αk, with a linear coefficient α of 0.08 eV Å across [0 0 1] and next to nothing along it. The two branches carry next to no spin. What they have is about 1% of a full spin, and its share on one axis, 50%, doesn't count.", "Spins at the conduction edge: the band's two branches lie within 1 meV of each other. Near Γ they part by 2αk, with a linear coefficient α of 0.07 eV Å across [0 0 1] and next to nothing along it. The spins turn the opposite way to k as k goes round the point, in Dresselhaus's pattern. Their component along any one axis makes up at most 50% of their squared length, with each direction of k weighted by its splitting squared. By the same measure, Rashba's pattern makes up 0%.", "The remaining notes are on the crystal's structure and ground state.", "In r²SCAN+rVV10, a gap as narrow as this crystal's is often half the real one, or less."]}, "run_times": {"this_property": ["r²SCAN single point, 2 runs (4 atoms): 5 s (96 k-points) and 7 s (392 k-points) on 4 vCPUs (AMD EPYC).", "r²SCAN single point with band energies, 3 runs (4 atoms, 216 k-points): from 7 s (bands at 13 k-points) to 9 s (bands at 138 k-points) on 4 vCPUs (AMD EPYC), summing to 23 s.", "r²SCAN+SOC single point with band energies (4 atoms, 150 k-points, with a search for the band edges over many further k-points): 8 s on 16 vCPUs (AMD EPYC).", "Together these used 4.5 vCPU-minutes."]}}